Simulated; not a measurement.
{"formula": "LiH2PO3", "space_group": "Pna2_1", "property": "spontaneous polarisation and its reversal", "method": {"name": "r²SCAN, by the Berry phase along a path from a relaxed non-polar structure, at 0 K", "program": "The DFT code, with our own scripts for that structure, the path, the branch and the barrier", "known_error": "In our only test against measurement of a route that moves protons, the tilting of thiourea's molecules, the polarisation was 1.9 times the measured one, and in ice a route that passes them between molecules gave one opposite to the molecules' own dipoles."}, "notes": ["The polarisation is the change from the reference, a non-polar structure halfway to the reversed crystal, on the one branch that the Berry phase follows over 8 points of a path from there to the crystal, which are interpolated and not relaxed. It is the charge that this route carries, and one that moves other atoms, or turns whole molecules, can give another size or the opposite sign.", "Protons move on this route. One that turns whole molecules or groups right over isn't tried, and may be far easier, with a polarisation of another size or the opposite sign.", "The reference was relaxed with its symmetry held, and is given with its own axes, origin and order of sites.", "The ideal field comes from the path's steepest slope of the energy against the polarisation, with the whole crystal turning over at once. Real crystals switch at far lower fields, by moving the walls between domains, if they don't break down first.", "Of four far references that were found, DFT was given only the nearest two.", "References were sought only in the crystal's primitive cell. An antipolar order that needs a larger cell wasn't tried, and could lie far lower, even below the crystal.", "The remaining notes are on the crystal's structure and ground state.", "The gap in r²SCAN is typically 20 to 30% too narrow, by our tests."], "caution": "Some of these results are doubtful; see the notes after them.", "structure": {"cell": {"a": 11.033, "b": 5.048, "c": 5.154}, "sites": [["Li", "4a", 0.0796, 0.0141, 0], ["H", "4a", 0.1282, 0.5762, 0.396], ["H", "4a", 0.1599, 0.5013, 0.8632], ["P", "4a", 0.1537, 0.32, 0.4836], ["O", "4a", 0.0693, 0.1218, 0.3614], ["O", "4a", 0.1229, 0.3337, 0.7852], ["O", "4a", 0.2124, 0.771, 0.9414]], "relaxed_in": "r²SCAN", "starting_structure": "a calculated one from the Materials Project"}, "values": {"spontaneous_polarisation_μC_per_cm2": 37.6, "switching_barrier_upper_bound_meV_per_atom": 73.5, "polar_well_depth_upper_bound_meV_per_atom": 50.7, "ideal_switching_field_upper_bound_MV_per_cm": 118, "its_components_along_the_axes_μC_per_cm2": {"c": -37.6}, "quanta_between_branches_μC_per_cm2": {"c": 28.8}, "shifts_along_the_polarisation_Å": {"Li": 0.15, "H1": 0.69, "H2": 0.86, "P": 0.24, "O1": -0.31, "O2": -0.14, "O3": 0.45}, "reference_band_gap_eV": 6.65, "reference_energy_above_the_crystal_meV_per_atom": 50.7, "reference_structure": {"space_group": "Pnma", "cell": {"a": 10.568, "b": 5.506, "c": 4.987}, "sites": [["Li", "4c", 0.0515, 0.25, 0.0179], ["H", "4c", 0.1657, 0.25, 0.4954], ["H", "4c", 0.3139, 0.25, 0.9389], ["P", "4c", 0.332, 0.25, 0.2158], ["O", "4c", 0.1857, 0.25, 0.3041], ["O", "8d", 0.102, 0.5219, 0.8031]]}}, "ground_state": {"method": "r²SCAN", "program": "dft", "energy_above_hull_meV_per_atom": 2, "magnetic_order": "none"}, "notes_on_the_results": {"notes": ["The shifts of the crystal's sites run from the reference to the crystal, and are measured from the mean of the O atoms. The largest shift in any direction is 0.94 Å, of H.", "The path has a hump, 39% of the way from the crystal to the reference. It may be far smaller or absent on a better path, and another route could be easier. Without the hump, the barrier would be the reference's own height.", "The path has a gap at every point that was calculated.", "Another reference, in space group Pnma, lies 243 meV per atom above the crystal. It gives no polarisation, since the electrons' state and its Berry phase couldn't be followed smoothly to it.", "The search went on to far references, which take a large shear, or a shift of over 1.2 Å for some atom or 0.56 Å as a root mean square, but any that DFT was given couldn't be relaxed, or changed too far as it relaxed."]}, "run_times": {"this_property": ["r²SCAN relaxation, 13 runs (28 atoms): from 6 s (36 k-points, 2 steps) to 28 s (32 k-points, 27 steps) on 16 vCPUs (AMD EPYC), summing to 3.4 min.", "r²SCAN single point, 2 runs (28 atoms): 6 s (162 k-points) and 7 s (144 k-points) on 16 vCPUs (AMD EPYC).", "r²SCAN single point with band energies, 3 runs (28 atoms, 36 k-points): from 5 s (bands at 30 k-points) to 12 s (bands at 67 k-points) on 16 vCPUs (AMD EPYC), summing to 26 s.", "r²SCAN single point with band energies (28 atoms, 36 k-points, bands at 12 k-points): 14 s on 4 vCPUs (AMD EPYC).", "r²SCAN single point with Berry-phase polarisation, 21 runs (28 atoms, 75 k-points): 39 to 79 s each on 4 vCPUs (AMD EPYC), summing to 20 min.", "The learned potential PET-OMat, screening of polarisation-switching paths (28 atoms, 4 paths): 82 s on 4 vCPUs (AMD EPYC).", "Together these used 2.5 vCPU-hours."]}}